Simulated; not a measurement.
{"formula": "ZrTaSi2As2", "space_group": "P4mm", "property": "Bader charges", "method": {"name": "r²SCAN, with Bader's analysis of the density", "program": "our DFT code", "known_error": "In our tests on over 100 crystals, our DFT code's and VASP's mean charges of an element differed by 0.01 e in the median, and by about 0.3 e at most, in perchlorates, where our DFT code's match a calculation with all the electrons."}, "notes": ["Sites are numbered by element in the order of the structure's list, and are given only where an element's atoms differ by 0.05 e or more.", "A Bader charge is not an oxidation state: in a salt it's usually smaller, and in an alloy it also counts how the atoms share the space.", "Our own script averages the atoms' charges, and gives any maximum of the density on a bond between two like atoms of a non-metal or metalloid to those atoms.", "Electrons between the atoms, as in an electride, count as an atom's unless the density has a maximum there.", "The values leave out spin–orbit coupling."], "structure": {"cell": {"a": 3.548, "c": 8.125}, "sites": [["Zr", "1a", 0, 0, 0], ["Ta", "1b", 0.5, 0.5, 0.4815], ["Si", "2c", 0.5, 0, 0.7304], ["As", "1a", 0, 0, 0.3549], ["As", "1b", 0.5, 0.5, 0.1344]], "relaxed_in": "r²SCAN", "starting_structure": "a calculated one from the Open Quantum Materials Database"}, "values": {"mean_charges_e": {"Zr": 1.58, "Ta": 1.3, "Si": -0.52, "As": -0.92}, "charges_of_unlike_sites_e": {"As1": -0.84, "As2": -1.0}, "mean_basin_volumes_Å3": {"Zr": 13.3, "Ta": 14.0, "Si": 16.7, "As": 20.7}}, "ground_state": {"method": "r²SCAN", "program": "our DFT code", "energy_above_hull_meV_per_atom": 31, "magnetic_order": "none"}, "run_times": {"this_property": ["Our DFT code, r²SCAN single point with Bader charges (6 atoms, 800 k-points): 20 s on 4 vCPUs (AMD EPYC)."]}}